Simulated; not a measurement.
{"formula": "ZrN", "space_group": "Fm-3m", "property": "dilute substitutional solute", "of": {"solute": "Sn"}, "method": {"name": "r²SCAN supercell, relaxed in a fixed cell and corrected for its strain", "program": "dft", "known_error": "In pure non-magnetic metals, plain r²SCAN missed 22 measured heats of solution by 0.13 eV on average and up to 0.5, 32 changes of volume by 0.6 Å³ and up to 3.8, with transition metals' the worst, and 18 bindings with a vacancy by 0.07 eV and up to 0.2, and all three heats at saturation were 0.3 to 0.7 eV too high; no compound was checked."}, "notes": ["One atom of Sn took the place of one of Zr or N in a supercell of 54 atoms that repeats every 9.7 Å, and the atoms were relaxed in the fixed cell. Each of two unlike sites was calculated.", "The remaining notes are on the crystal's structure and ground state.", "A real form can lie above another if it is made at high pressure or temperature. DFT can also misrank two forms, as r²SCAN puts rutile above anatase, and hcp Co above bcc."], "values": {"replaces": "Zr", "heat_of_solution_from_its_element_eV": 3.51, "chemical_potential_of_the_replaced_atom_for_that_heat_from_its_element_eV": -2.72, "heat_of_solution_at_saturation_eV": 3.51, "change_of_volume_Å3_per_solute_atom": 2.3, "strongest_binding_with_a_neighbouring_vacancy_that_is_not_rare_at_that_chemical_potential_eV": 0.04, "that_vacancy_is_of": "Zr"}, "structure": {"cell": {"a": 4.586}, "sites": [["Zr", "4a", 0, 0, 0], ["N", "4b", 0.5, 0.5, 0.5]], "relaxed_in": "r²SCAN", "starting_structure": "a measured one from the Crystallography Open Database"}, "ground_state": {"method": "r²SCAN", "program": "dft", "energy_above_hull_meV_per_atom": 16, "magnetic_order": "none"}, "notes_on_the_results": {"notes": ["Its heat of solution on Zr is 3.51 eV, counted from grey Sn (space group Fd-3m). That is for the growth of the host that favours the solute most, with a chemical potential, counted from the element at 0 K, of −2.72 eV for Zr, in equilibrium with solid Zr₇N₈ from OQMD. The heat would be 6.73 eV on N, in the growth that favours each. So those differences needn't be site preferences. The Sn prefers the site of Zr to that of N by 5.50 eV where the host is grown poorest in Zr, and the site of Zr to that of N by 0.94 eV where it is poorest in N. None of the compounds of Sn that were calculated would form first in that growth, so the heat at saturation is the same. The higher the heat at saturation, the less dissolves. r²SCAN puts grey tin about 0.1 eV too low beside the metal, which raises a heat that is counted from it.", "With the Sn on Zr, relaxing moves the nearest atoms: 6 N by 0.04 Å inwards. The Sn stays on the site, and as nearest neighbours has 6 N at 2.25 Å. By the cell's stress and the host's bulk modulus, each atom of Sn would swell the crystal by 2.3 Å³, or 19% of a mean atom's volume. This state has no moments, and no run started with one on the solute.", "On N the Sn would change the volume by +23.3 Å³, and has 6 Zr at 2.54 Å.", "Its binding energy with a vacancy of Zr at 3.24 Å is 0.04 eV, so they attract. There the Sn, which is on Zr, moves 0.13 Å towards the empty site. With other neighbours it is 0.92 eV for N at 2.29 Å. Each is counted from the solute and the vacancy in cells of their own, with every cell corrected for its strain. A lone vacancy takes −0.16 eV on Zr and 2.48 eV on N, in the growth for which the heat of solution is given. With a cost under zero, by these energies the host would lose many such atoms in that growth, and a vacancy is rare only by comparison. The vacancies' order may differ at other chemical potentials. No other form of a vacancy was sought, such as one in which another element's atom has moved in or two neighbours have bonded, and that can be much cheaper. A kind that takes over 0.3 eV more than the cheapest is rare, and its binding doesn't count.", "No site between the atoms was calculated. Each cell without a vacancy was relaxed again after the Sn had been pushed 0.3 Å off its place, so that no symmetry could hold it. That gained no more than 0.02 eV. The cells with a vacancy kept their starting symmetry. A lower form may still have been missed. Zero-point motion and the entropy of vibrations are left out.", "The remaining notes are on the crystal's structure and ground state.", "The crystal lies 16 meV per atom above another structure of this formula, one from our own calculations in space group P6_3/mmc."]}, "run_times": {"this_property": ["Choice of a supercell: 4 s on 16 vCPUs (AMD EPYC).", "r²SCAN single point, 3 runs (2 atoms, 18×18×18 k-mesh): 5 s each on 4 vCPUs (AMD EPYC), summing to 15 s.", "r²SCAN single point, 12 runs: from 12 s (54 atoms, 3×3×3 k-mesh, spin-polarised) to 87 s (53 atoms, 6×6×6 k-mesh) on 16 vCPUs, summing to 5.6 min.", "r²SCAN relaxation in a fixed cell, 14 runs (3×3×3 k-mesh): from 7 s (54 atoms, 4 steps) to 1.9 min (54 atoms, 5 steps) on 16 vCPUs, summing to 6.7 min.", "Together these used 3.3 vCPU-hours.", "Its runs, timed or not, include those on the perfect crystal, but not any shared ones behind its elements' energies and its competing phases."]}}